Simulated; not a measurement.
{"step": "CH3CCH2* → CH3CCH* + H*", "face": "NiSi(111)", "about": "Part of a network of reactions for the thermal atomic layer deposition of NiSi on itself. The slab was cut from the crystal at rev-vdW-DF2's lattice (a = 5.156, b = 3.364, c = 5.600 Å), and is 8.2 Å thick, with its lowest 57% of atoms held and Ni and Si outermost. In rev-vdW-DF2 it had the lowest surface energy, by only 1 to 3%, of 39 endings of 9 low-index faces that aren't polar, each in its smallest cell, at chemical potentials midway between those of the film's equilibria with its two neighbouring solids. In rev-vdW-DF2's tests of this slab with Cl, CO and an adatom, a finer k-mesh than the energies' moved an energy of adsorption by up to 0.01 eV (0.8%), a wider cell (where the site was the same) by 0.009 eV (0.7%), and more held layers by 0.03 eV (2.3%), where the percentages are of those energies' mean size.", "method": "Plane-wave PAW DFT in our DFT code. rev-vdW-DF2 made the structures and vibrations, from starts that learned potentials proposed, and r²SCAN+rVV10, optB88-vdW and RPBE are single points on those structures. optB88-vdW is close kin to rev-vdW-DF2, so their agreement shows little, and RPBE has no dispersion, so it binds large fragments too weakly. A star marks what is adsorbed. Each fragment is alone in its cell on a clean face, where a film that grows is crowded and rough. Energies are electronic, with no zero-point energy unless they say so. The slab is Ni42Si48, with its lowest 51 atoms held, in a cell of 1.16 nm² by 25 Å, with a dipole correction. Its k-mesh is 2×2 shifted for structures and 3×3 shifted for energies, which are extrapolated from a Gaussian smearing of 0.2 eV. Each energy had a search for lower electronic states. rev-vdW-DF2's also tested for a magnet, and the other methods have spin only where it found one. Wavenumbers are with the slab held still, so by the reduced mass the stretch of a bond to one of its atoms is too low, by up to about half where that atom is much the lighter. Reactants and products are each at their lowest found, and apart, from runs that aren't among those timed here. Atoms count as bonded within 1.22 times the sum of their covalent radii plus 0.1 Å, and hollows of different stacking aren't told apart.", "search": "The learned potential PET-MAD began 18 scans and 40 guesses with the bonds half made, and refined the lowest, which it also tried at 24 other places. Another learned potential climbed from 32 copies of the lowest tops. DFT tried 4 of the lowest paths, and a lower one may exist. Moves between sites and conformers are taken to be faster than the step. One calculator jumped between all these structures, which is the likely cause of any warning on its trajectory's energy.", "known_errors": ["Against 15 barriers of small molecules on Ru, Rh, Ir and NiAl, derived from measurements (three are those of functionals that match molecular beams, one of them RPBE), the mean absolute error was 0.41 eV (46% of the mean size) in rev-vdW-DF2, 0.50 (55%) in r²SCAN+rVV10, 0.35 (39%) in optB88-vdW and 0.16 (18%) in RPBE. On average rev-vdW-DF2 put the 7 from the gas 0.56 eV (77%) too low, the 5 splittings on the surface 0.29 eV (31%) too low and the 3 recombinations 0.28 eV (22%) too high. In rev-vdW-DF2, 29 differences between them of over 0.2 eV (0.87 on average) were 58% off, and 86% had the right sign. So rev-vdW-DF2 missed our pass mark (0.2 eV and 25%, with differences under 50% off and 85% right in sign). RPBE met it. Trends between faces are barely tested. No measured case had a halogen, a precursor or a large ligand, or was on Mo or a silicide.", "A random 162 steps were searched again on PET-MAD alone, about three times as hard and from another seed. In rev-vdW-DF2 its top was over 0.1 eV lower (about 14% of a typical barrier) in 24, and that much higher in 11. Only 10 of the lower ones were converged saddles that lead to the products, and those were at most 0.5 eV lower.", "As a test of the program alone, VASP made r²SCAN+rVV10 single points on the same structures for 1099 steps of smaller fragments without spin. Its barriers differed from our DFT code's by a mean 0.004 eV (0.6% of their mean size), and by at most 0.03."], "outcome": "The top is a saddle that was converged on DFT's forces, with a negative curvature along its mode. DFT relaxations from its two sides gave the structures before and after it. Those could stop at 0.05 eV/Å, so either may be a shelf and no true minimum.", "top_above_the_reactants_eV": {"rev-vdW-DF2": 1.35, "r²SCAN+rVV10": 1.42, "optB88-vdW": 1.43, "RPBE": 1.42, "range": "0.08 eV, 6% of their mean size (0.08 eV without RPBE)"}, "reaction_energy_eV": {"rev-vdW-DF2": 0.16, "r²SCAN+rVV10": 0.06, "optB88-vdW": 0.17, "RPBE": 0.1, "range": "0.11 eV, 90% of their mean size (0.11 eV without RPBE)", "signs": "agree"}, "rates": {"about": "By transition-state theory, at kT/h over the highest in free energy of the top and the two sides, with no tunnelling, diffusion or count of equivalent paths. Where two fragments meet, a constant is per site, and is to be multiplied by both coverages. The adsorbate's atoms vibrate harmonically on a rigid slab, with imaginary modes and those under 50 cm⁻¹ raised to that, which understates the entropy of what is loosely bound.", "°C": [200, 300, 400], "forward": {"rev-vdW-DF2_zero_point_change_to_the_top_eV": -0.17, "rev-vdW-DF2_prefactor_over_the_top_at_300_°C_per_s": "1.5e+13", "log10_rate_constant_per_s": {"rev-vdW-DF2": [0.4, 2.7, 4.3], "r²SCAN+rVV10": [-0.3, 2.2, 3.9], "optB88-vdW": [-0.4, 2.1, 3.8], "RPBE": [-0.3, 2.1, 3.9], "range": [0.8, 0.6, 0.5], "range_without_RPBE": [0.8, 0.6, 0.5]}}, "backward": {"rev-vdW-DF2_zero_point_change_to_the_top_eV": -0.07, "rev-vdW-DF2_prefactor_over_the_top_at_300_°C_per_s": "7.4e+12", "log10_rate_constant_per_s": {"rev-vdW-DF2": [0.8, 3.0, 4.5], "r²SCAN+rVV10": [-0.9, 1.6, 3.3], "optB88-vdW": [0.1, 2.4, 4.0], "RPBE": [-0.5, 1.9, 3.6], "range": [1.7, 1.4, 1.2], "range_without_RPBE": [1.7, 1.4, 1.2]}}}, "in_rev-vdW-DF2": {"apart": {"CH3CCH2*": "C to 1 Si; C to 2 Si", "CH3CCH*": "C to 1 Ni and 1 Si (×2)", "H*": "H to 1 Si"}, "along_the_path": {"before": {"eV_against_the_top_on_the_structures_mesh": -1.36, "parting_C1–H3_Å": 1.1, "bonded": "C to 1 Si; C to 2 Si"}, "top": {"eV_against_the_top_on_the_structures_mesh": 0.0, "parting_C1–H3_Å": 2.0, "bonded": "C to 1 Ni and 1 Si; H to 1 Ni; C to 2 Si"}, "after": {"eV_against_the_top_on_the_structures_mesh": -0.44, "parting_C1–H3_Å": 3.19, "bonded": "C to 1 Ni and 1 Si; H to 1 Ni and 1 Si; C to 2 Si"}}, "at_the_top": {"bonds_to_the_slab_Å": {"C1–Si(s)": [1.85], "C1–Ni(s)": [2.25], "H3–Ni(s)": [1.5], "C4–Si(s)": [1.95, 1.98]}, "own_bonds_Å": {"C1–H2": 1.09, "C1–C4": 1.51, "C4–C5": 1.52, "C5–H6": 1.1, "C5–H7": 1.1, "C5–H8": 1.1}, "bader_charge_e": -1.9, "bader_charges_e": {"C1": -0.8, "H2": 0.06, "H3": -0.1, "C4": -1.11, "C5": 0.03, "H6": 0.01, "H7": 0.01, "H8": 0.01}, "work_function_eV": {"clean": 4.92, "with_it": 4.52}, "d_band_centre_of_the_bonded_atoms_when_clean_eV": -2.02, "largest_move_of_a_slab_atom_Å": 0.22, "wavenumbers_cm-1": "445i 145 179 210 289 313 355 403 508 675 858 870 1006 1022 1092 1171 1348 1421 1431 1825 2908 2969 2993 3038", "structure_Å": "C1 0.00 0.00 1.30; H2 0.36 0.05 2.34; H3 1.23 -1.57 1.34; C4 -1.38 -0.59 1.12; C5 -2.08 -1.05 2.38; H6 -1.45 -1.78 2.92; H7 -2.27 -0.20 3.06; H8 -3.05 -1.52 2.16; Ni(s) 1.33 -1.15 -0.10; Si(s) 0.62 1.11 -0.04; Si(s) -2.46 0.37 -0.24; Si(s) -0.86 -1.83 -0.29"}}, "run_times": ["a search for a fragment's poses with the learned potential PET-MAD (98 atoms): 335 s on 16 vCPUs (AMD EPYC).", "a search for a step's saddles with the learned potential PET-MAD (98 atoms): 1,168 s on 16 vCPUs (AMD EPYC).", "rev-vdW-DF2 search for a saddle and its ends in our DFT code, with the learned potential PET-MAD choosing the steps, 2 runs (98 atoms): 419 to 845 s each on 16 vCPUs (AMD EPYC).", "rev-vdW-DF2 relaxation of a slab in our DFT code (90 atoms): 40 s on 16 vCPUs (AMD EPYC).", "rev-vdW-DF2 single point on a slab in our DFT code, with a search for lower electronic states, 3 runs (90 to 98 atoms): 27 to 255 s each on 16 vCPUs (AMD EPYC).", "r²SCAN+rVV10 single point on a slab in our DFT code, with a search for lower electronic states, 2 runs (90 to 98 atoms): 126 to 134 s each on 16 vCPUs (AMD EPYC).", "optB88-vdW single point on a slab in our DFT code, with a search for lower electronic states, 2 runs (90 to 98 atoms): 44 to 53 s each on 16 vCPUs (AMD EPYC).", "RPBE single point on a slab in our DFT code, with a search for lower electronic states, 2 runs (90 to 98 atoms): 29 to 39 s each on 16 vCPUs (AMD EPYC).", "searches for saddles and their ends with a learned potential, and not DFT (98 atoms): 21 s on one shared H100.", "rev-vdW-DF2 force constants of an adsorbate by finite differences in our DFT code, 2 runs (98 atoms): 270 to 355 s each on 16 vCPUs (AMD EPYC)."]}